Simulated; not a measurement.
{"formula": "Ba3NbO6", "space_group": "P1", "property": "electronic permittivity and Born charges", "method": {"name": "HSE06 perturbation theory, with the ions held, on the structure from r²SCAN, in its magnetic order", "program": "dft", "known_error": "In our tests of HSE06 on 15 magnetic insulators, beside four in which it gave no value or didn't finish, the electronic permittivity was typically 6% from the measured one, and no crystal's mean error was much over 10%, except in two compounds of Eu, whose values were 20 and 51% too high."}, "notes": ["The indices and the reflectance, at normal incidence, hold well below the gap and above the vibrations, and the polarisability is by Clausius and Mossotti's relation. A single permittivity is a mean over directions, and the single index and the reflectance follow from the mean electronic permittivity. The principal indices are listed lowest first, and the birefringence is their spread.", "Tensors have x along a and y in the plane of a and b, and a Born tensor is that of the atom at its site's listed position, with a row for each direction of the field. An element's sites are numbered in the structure's order.", "The structure's stability wasn't tested in HSE06.", "The remaining notes are on the crystal's structure and ground state.", "Where the moments lie on non-metals, the gap in r²SCAN can be far narrower than a hybrid functional's.", "r²SCAN can choose the wrong magnetic order, or give one to a crystal that really has none."], "caution": "Some of these results are doubtful; see the notes after them.", "values": {"electronic_permittivity": 4.17, "refractive_index": 2.04, "principal_refractive_indices": [1.928, 1.96, 2.228], "birefringence": 0.3, "reflectance_below_the_gap": 0.117, "electronic_polarisability_Å3_per_formula_unit": 21.5, "electronic_permittivity_tensor": [[4.15, 0.46, -0.21], [0.46, 4.46, -0.38], [-0.21, -0.38, 3.91]], "born_charges_e": [{"site": "Ba1", "mean": 2.66, "tensor": [[2.8, -0.21, 0.07], [0.06, 2.57, 0.1], [-0.01, 0.22, 2.6]]}, {"site": "Ba2", "mean": 3.26, "tensor": [[2.98, 0.37, 0.44], [0.33, 3.55, 0.17], [-0.17, -0.49, 3.26]]}, {"site": "Ba3", "mean": 2.75, "tensor": [[2.61, 0.18, -0.3], [-0.11, 2.9, -0.34], [0.24, 0.03, 2.74]]}, {"site": "Nb", "mean": 4.92, "tensor": [[5.94, -1.55, 0.65], [-1.12, 3.71, 0.3], [0.8, 0.91, 5.1]]}, {"site": "O1", "mean": -2.6, "tensor": [[-3.52, 0.7, -0.89], [0.65, -2.1, 0.12], [-0.8, 0.15, -2.19]]}, {"site": "O2", "mean": -1.53, "tensor": [[-1.51, 0.29, 0.15], [0.34, -0.82, -0.17], [0.19, -0.04, -2.27]]}, {"site": "O3", "mean": -1.97, "tensor": [[-1.48, 0.24, 0.1], [0.05, -2.4, -0.68], [-0.07, -1.06, -2.02]]}, {"site": "O4", "mean": -2.45, "tensor": [[-1.92, -0.26, -0.39], [-0.21, -3.71, -0.72], [-0.28, -0.61, -1.71]]}, {"site": "O5", "mean": -2.46, "tensor": [[-2.39, -0.5, 1.23], [-0.66, -1.74, 0.99], [1.04, 0.68, -3.24]]}, {"site": "O6", "mean": -2.58, "tensor": [[-3.51, 0.74, -1.06], [0.69, -1.95, 0.24], [-0.96, 0.22, -2.28]]}]}, "structure": {"cell": {"a": 6.105, "b": 6.125, "c": 6.422, "alpha": 61.35, "beta": 61.5, "gamma": 61.22}, "sites": [["Ba", "1a", 0, 0, 0], ["Ba", "1a", 0.2155, 0.2688, 0.2811], ["Ba", "1a", 0.4578, 0.5027, 0.5597], ["Nb", "1a", 0.7297, 0.7628, 0.754], ["O", "1a", 0.4335, 0.9141, 0.6162], ["O", "1a", 0.4518, 0.6162, 0.1041], ["O", "1a", 0.5121, 0.0171, 0.9593], ["O", "1a", 0.8624, 0.4571, 0.6536], ["O", "1a", 0.9048, -0.0029, 0.4729], ["O", "1a", 0.9976, 0.594, 0.9234]], "relaxed_in": "r²SCAN", "starting_structure": "a calculated one from the Alexandria database"}, "ground_state": {"method": "r²SCAN", "program": "dft", "energy_above_hull_meV_per_atom": 93, "magnetic_order": "ferromagnetic", "kind_of_order_is_decided_in_this_method": false}, "notes_on_the_results": {"notes": ["Where the gap without exact exchange is narrow or closed, as it is here, HSE06's electronic permittivity can be far off.", "The remaining notes are on the crystal's structure and ground state.", "The magnetic order is undecided, since the lowest states are too close to rank with confidence.", "The gap depends on the order: in r²SCAN and on the same k-points, another state, with opposed spins and no net moment, has a gap that is 0.05 eV wider."]}, "run_times": {"this_property": ["HSE06 single point (10 atoms, 48 k-points, spin-polarised): 47 s on 16 vCPUs (AMD EPYC).", "HSE06 DFPT permittivity and Born charges with their ground state (10 atoms, 48 k-points, 192-point k-mesh for the field's response in a reduced basis, 384-point k-mesh for the sum of the electric susceptibility, 2×2×2 k-mesh for the exact exchange in that response, spin-polarised): 33 min on 32 vCPUs (AMD EPYC).", "Together these used 18 vCPU-hours."]}}